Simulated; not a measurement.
{"formula": "HfIn3", "space_group": "I4/mmm", "property": "relaxed structure and formation energy", "method": {"name": "r²SCAN", "program": "dft", "known_error": "On alloys and other crystals with few anions or none in our tests, it missed measured formation enthalpies by 0.05 eV per atom and volumes by 1.5% on average. Its competing phases and elements may have used any of our builds. Put on one zero, their energies agreed within 0.13 meV per atom in nine of ten, but about one magnetic run in fifty ended in another state."}, "notes": ["A learned potential took the relaxation's first steps, and DFT finished it. No distortion of lower symmetry was looked for, except any that an order of spins or orbitals brings, so the crystal may be unstable against one.", "The values with spin–orbit coupling rest on a further run, with no atom moved. All the others leave it out.", "The hull is built from a list of measured and predicted phases of these elements, in the same method. Most of those were relaxed by a learned potential and then loosely by DFT, which in a few left the potential's cell as it was.", "In our tests the cohesive energies of 22 transition metals missed by 0.4 eV per atom on average, and a compound carries its elements' errors in proportion.", "The states at the Fermi level are averaged over about 0.1 eV.", "A label such as In1 counts that element's sites, in the structure's order.", "The formation energy is relative to hcp Hf and tetragonal In."], "caution": "Some of these results are doubtful; see the notes after them.", "structure": {"cell": {"a": 4.243, "c": 9.794}, "sites": [["Hf", "2a", 0, 0, 0], ["In", "2b", 0, 0, 0.5], ["In", "4d", 0, 0.5, 0.25]], "relaxed_in": "r²SCAN", "before_relaxation": {"source": "a calculated one from the Alexandria database", "space_group": "I4/mmm", "cell": {"a": 4.283, "c": 9.828}, "sites": [["Hf", "2a", 0, 0, 0], ["In", "2b", 0, 0, 0.5], ["In", "4d", 0, 0.5, 0.25]]}}, "values": {"formation_energy_eV_per_atom": -0.179, "energy_above_hull_meV_per_atom": 41, "cohesive_energy_eV_per_atom": 3.57, "band_gap_eV": 0.0, "states_at_fermi_level_per_eV_per_atom": 0.3, "unenhanced_sommerfeld_coefficient_mJ_per_K2_per_mol_of_atoms": 0.7, "density_g_per_cm3": 9.85, "volume_Å3_per_atom": 22.04, "magnetic_order": "none", "formation_energy_with_spin_orbit_eV_per_atom": -0.182, "band_gap_with_spin_orbit_eV": 0.0, "states_at_fermi_level_with_spin_orbit_per_eV_per_atom": 0.3, "dimensions_of_bonding": 3, "is_polar": false, "nearest_neighbours_Å": {"Hf–In": 3.0, "In–In": 3.0}, "neighbours": {"Hf": "12 In (4 at 3.00 and 8 at 3.24 Å) [cuboctahedron]", "In1": "4 Hf at 3.00 Å and 8 In at 3.24 Å [cuboctahedron]", "In2": "8 In (4 at 3.00 and 4 at 3.24 Å) and 4 Hf at 3.24 Å [cuboctahedron]"}, "lowest_mixture_of_other_formulas": [{"formula": "Hf2In5", "space_group": "P4/mbm", "share_of_atoms": 0.875, "formation_energy_eV_per_atom": -0.251, "structure_is_from": "the Materials Project"}, {"formula": "In", "share_of_atoms": 0.125}], "energy_above_that_mixture_meV_per_atom": 41}, "notes_on_the_results": {"notes": ["Learned potentials relaxed some other structures of this formula and put them higher, and DFT didn't calculate them, so one may still be lower.", "The relaxed crystal is itself among the listed phases, one built by analogy with a form of ZrIn₃.", "No lower state came from starting with parallel or opposed spins."]}, "run_times": {"relaxation_and_ground_state": ["The learned potential PET-MAD, first guess at the structure, which DFT may not use (4 atoms): 13 s on 4 vCPUs (AMD EPYC).", "r²SCAN single point, 9 runs: from 6 s (4 atoms, 128 k-points, spin-polarised) to 12 s (8 atoms, 216 k-points, spin-polarised, light settings) on 4 vCPUs (AMD EPYC), summing to 67 s.", "r²SCAN single point (8 atoms, 256 k-points, spin-polarised, light settings): 6 s on 16 vCPUs (AMD EPYC).", "r²SCAN relaxation (4 atoms, 512 k-points, 5 steps): 11 s on 4 vCPUs (AMD EPYC).", "r²SCAN relaxation (4 atoms, 3,087 k-points, 4 steps): 12 s on 16 vCPUs (AMD EPYC).", "r²SCAN single point with band energies (4 atoms, 512 k-points, bands at 210 k-points): 12 s on 4 vCPUs (AMD EPYC).", "r²SCAN single point with density of states (4 atoms, 1,728 k-points): 15 s on 4 vCPUs (AMD EPYC).", "r²SCAN+SOC single point with density of states (4 atoms, 1,728 k-points): 14 s on 16 vCPUs (AMD EPYC).", "Together these used 16 vCPU-minutes."]}}